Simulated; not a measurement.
{"film": "amorphous In₂O₃", "defect": "one added H", "series": "Added H atoms in amorphous In₂O₃, from site to site", "method": "Plane-wave PAW DFT in our DFT code, at the one k-point (¼, ¼, ¼) and at the film's own fixed lattice. r²SCAN found the structures, with the middle of a smooth cutoff at 330 eV in the searches and then at 540 eV. HSE06, DD-PBE0 and HISS are single points at those structures, at 510 eV. DD-PBE0 has 1/ε∞ = 0.243 of exact exchange, by the film's calculated ε∞, and HISS is a double range-separated hybrid. An even number of electrons was relaxed without spin, and then tested for a lower magnetic state in r²SCAN, but in the hybrids only at saddles with a narrow gap. \"HSE06, relaxed\" is no single point, but has each structure converged again in HSE06. At each charge DFT relaxed starting structures about the site, and for a full shell that stayed there a learned potential proposed more. The lowest form at the site was taken, which needn't be the lowest in the cell. Where hops were searched, it then settled, step by step, into any lower minimum that it reaches with its electrons kept, either over less than 0.2 eV or, if that minimum is no hop away, by a way no higher than its lowest hop. Values are for the settled form unless they say otherwise. H was searched throughout one sphere, of radius 3.5 Å about an O, so its forms lie at different places. At +1 it's a hydroxyl. At −1 it was searched as H⁻ on metal, and separately as a hydroxyl beside two electrons that metals trap within 4.2 Å of the H, and a level takes the lower of those in each method unless it says otherwise. That second search mostly began by drawing two metals together as the O between them made way. It had no learned potential, hops or settling, so how fast its form arises is unknown, and charge 0 wasn't started from it. A hop moves an O or H by over 1.5 Å to another site, or changes what an H is bonded to. It keeps any trapped electrons at every minimum and saddle on its way, and in r²SCAN has a barrier back of at least 0.15 eV. Its barrier is r²SCAN's highest saddle over the start, with no zero-point energy or correction for images. Where it has several, those within 0.1 eV of that one were tested too, and some lower ones, as where its prefactor is large. Its rate adds the waiting time over any of them that lengthens the wait by a quarter or more in some method. An untested one may still be the slowest. A rate is along that one way, and counts no time in any minimum but the start. A hop's end may fall further. A single hop may be undone, so these aren't the activation energies of diffusion. Climbing-image nudged elastic bands (NEBs) ran towards the likeliest neighbouring minima. A saddle was sought at each hump, and any that converged was relaxed down both sides, until saddles, or NEBs with no hump, joined the two ends, or a few rounds had run. The lowest hops found are given, with each sort of end in turn. Rates are from harmonic transition-state theory with quantum modes and no thermal expansion, times Skodje and Truhlar's tunnelling factor for a parabolic barrier. A prefactor is one saddle's rate divided by exp(−barrier/kT), so it includes the zero-point energy, which the barrier leaves out. Every method's rate has r²SCAN's prefactor, in which any other mode within 15 cm⁻¹ of zero counts as 15. The modes are the whole cell's, at the lower cutoff. Structures and charges are r²SCAN's. In, Ga and Zn count as bonded to O within 2.65, 2.35 and 2.5 Å, and to H within 2.45, 2.2 and 2.25. A bond to O is broken or made if it passes that by 0.15 Å on both sides. Coordinates are in Å from the O, the vacant site, the H or the middle of two H.", "film's_making": "The film is modelled by 7 cubic, periodic and stoichiometric cells of 180 atoms, with no surface and no hydrogen of their own. A learned potential cooled each from a melt, at 30 K/ps from 1,900 to 700 K, at no pressure. Most compositions were cooled more slowly, but those like this one then tend to crystallise. 5 more of this film's cells were dropped for beginning to crystallise. r²SCAN relaxed the cells to zero pressure, though a cube keeps a shear stress of about 1 GPa, and aged them: it put a vacancy (neutral, and +2) or a proton at each O, or a hydride beside each metal atom, relaxed, undid that and relaxed again, and kept any form that was over 0.04 eV lower with no O–O or metal–metal bond. A wider search can still find lower ones. A sputtered or ALD film isn't made so, and its structure may differ.", "known_errors": "At 34 sites r²SCAN's search was repeated with twice the effort and another seed. Of their 50 lowest barriers, 37 stayed within 0.05 eV. The rest moved by a median of 24%, and three several-fold, mostly as the defect began in another form. At the full cutoff and with opposite finite differences, 12 hops' r²SCAN prefactors moved by 0.08 of a decade (root mean square; 20%), but the harmonic approximation itself wasn't tested. Converged again in cells eight times as large, in r²SCAN at the lower cutoff, 61 barriers moved by 0.10 eV (root mean square; 12% of their mean), and most where the defect rearranges the film widely. Nine more had saddles whose filled level lay over r²SCAN's conduction edge or within 0.3 eV of it, and at least four of those ionised. Even with their electrons kept at the defect, the nine fell by 25% on average (17% in HSE06 at those structures), and two by over 75%. At the same structures, 31 r²SCAN barriers differed in VASP by 0.05 eV (root mean square; 6%). Against the RPA at the same structures, 36 barriers of defects with H were on average 12% lower in r²SCAN, and 7 to 8% in HSE06 and DD-PBE0, while HISS's scattered by 12%. For 24 of bare vacancies, the root mean square difference was 5% in HSE06 and DD-PBE0, 10% in r²SCAN and 14% in HISS. ", "lab_check": "We found no measurement of single hops in a film, or of H⁻'s, so only H⁺'s long-range diffusion was tested. For H⁺ in crystalline In₂O₃, HSE06's diffusivity at 450 °C was 6 times the measured one, within our bar of 30 times, but its activation energy was 44% (0.21 eV) too high, which misses our bar of 25%. In amorphous InGaZnO₄, HSE06's diffusivity (a geometric mean of eight cells) was off from four measured ones by a factor of 12 (from the logarithms' root mean square), within the bar of 30, being about 12 times too low at 100 °C and 19 times too high at 400. Its activation energy was 54% (0.44 eV) over the slope through those four, which misses the bar of 25%, and the other methods' were 46 to 68% over. The search was widened after the first comparison, in which HSE06 had a factor of 14 and 61%. The four are from one study, by way of a later paper's figure, of films rich in H whose ratio we took to be 1:1:1, and don't lie on one line: deuterium's slope up to 200 °C is 0.89 eV, and H's from 300 °C is 1.29. In crystalline ZnO, where we set no bar as measured slopes disagree, HSE06's diffusivity at 300 °C was about 85 times two measured ones, which traps may lower. Models of films' anneals and transistors' drift that were built on like calculations have missed their tests against measurements.", "cell": {"atoms": "In72 O108", "side_Å": 13.44, "film's_density_g/cm³": 6.77}, "site": "cell 4, site 104, an O that was chosen at random, apart from its cell's others", "charges": [{"charge": "+1", "start": {"hydrogen_is": "a hydroxyl", "hydrogen": [{"nearest_O_Å": 0.986, "next_O_Å": 1.91, "between_those_O_Å": 2.88, "nearest_O's_metals": "In at 2.23 Å (6 O), In at 2.28 Å (6 O), In at 2.29 Å (6 O)", "Bader_charge_e": 0.62}]}, "search": "13 relaxations at neighbouring places, 21 NEBs and 19 saddles", "hops": [{"hop": "the proton moves to another O", "saddles_on_the_way": 1, "H_moves_Å": [1.71], "film's_change": {"furthest_move": "O by 0.69 Å", "move_over_0.5_Å": "2 O"}, "saddle": {"its_unstable_mode_moves_most": "H", "hydrogen": [{"nearest_O_Å": 1.122, "next_O_Å": 1.37, "between_those_O_Å": 2.48, "nearest_O's_metals": "In at 2.18 Å (6 O), In at 2.23 Å (6 O), In at 2.35 Å (6 O)", "Bader_charge_e": 0.63}], "atoms_within_3.5_Å_of_the_moving_H_xyz": "H 0.00 0.00 0.00; O 1.01 0.49 0.05; O -1.12 -0.79 -0.01; In 1.35 -0.41 2.06; In 2.30 -0.70 -1.25; In -2.38 -0.29 -1.59; O -0.32 0.79 2.76; O 0.37 -2.23 1.90; In -1.58 -2.61 0.89; O -2.23 1.79 -1.46; O 1.37 -2.55 -1.56; O 2.85 -1.56 0.73; In 2.75 2.03 0.36", "imaginary_wavenumber_cm⁻¹": 363}, "end": {"hydrogen_is": "a hydroxyl", "hydrogen": [{"nearest_O_Å": 0.975, "next_O_Å": 2.2, "between_those_O_Å": 3.17, "nearest_O's_metals": "In at 2.17 Å (6 O), In at 2.23 Å (5 O)", "Bader_charge_e": 0.59}]}, "end_over_the_start_eV": {"r²SCAN": 0.04, "HSE06": 0.05, "DD-PBE0": 0.05, "HISS": 0.03, "HSE06, relaxed": 0.03}, "barrier_eV": {"r²SCAN": 0.51, "HSE06": 0.52, "DD-PBE0": 0.53, "HISS": 0.55, "HSE06, relaxed": 0.53}, "barrier's_range_across_methods": {"eV": 0.04, "percent_of_their_mean": 7}, "zero-point_change_eV": -0.11, "rates": {"100 °C": {"prefactor_THz": 170.0, "log10_of_the_rate_per_second": {"r²SCAN": 7.3, "HSE06": 7.2, "DD-PBE0": 7.1, "HISS": 6.8, "HSE06, relaxed": 7.0}, "range_in_decades": 0.5, "H's_rate_over_D's": 2.9}, "250 °C": {"prefactor_THz": 72.0, "log10_of_the_rate_per_second": {"r²SCAN": 8.9, "HSE06": 8.8, "DD-PBE0": 8.8, "HISS": 8.6, "HSE06, relaxed": 8.7}, "range_in_decades": 0.4, "H's_rate_over_D's": 2.2}, "400 °C": {"prefactor_THz": 44.0, "log10_of_the_rate_per_second": {"r²SCAN": 9.8, "HSE06": 9.7, "DD-PBE0": 9.7, "HISS": 9.5, "HSE06, relaxed": 9.7}, "range_in_decades": 0.3, "H's_rate_over_D's": 1.9}}}, {"hop": "the proton moves to another O", "saddles_on_the_way": 1, "H_moves_Å": [1.55], "film's_change": {"furthest_move": "O by 0.54 Å", "move_over_0.5_Å": "2 O", "bonds_broken": "1 In–O"}, "saddle": {"its_unstable_mode_moves_most": "H", "hydrogen": [{"nearest_O_Å": 1.229, "next_O_Å": 1.25, "between_those_O_Å": 2.4, "nearest_O's_metals": "In at 2.14 Å (5 O), In at 2.21 Å (6 O), In at 2.28 Å (6 O)", "Bader_charge_e": 0.61}], "atoms_within_3.5_Å_of_the_moving_H_xyz": "H 0.00 0.00 0.00; O -0.42 0.06 1.15; O 0.92 -0.21 -0.82; In 1.28 -1.35 1.19; In 0.20 1.99 1.85; O -2.31 -1.66 -0.15; In 2.57 1.18 -0.58; In -2.59 -0.44 1.63; O 1.62 2.69 0.50; O -2.17 0.78 -2.21; O 0.14 -3.08 0.96; O 3.05 -0.20 1.33; O -1.57 2.76 1.03; In 2.05 -1.52 -2.16; In -2.49 2.23 -0.76", "imaginary_wavenumber_cm⁻¹": 1174}, "end": {"hydrogen_is": "a hydroxyl", "hydrogen": [{"nearest_O_Å": 0.983, "next_O_Å": 1.97, "between_those_O_Å": 2.65, "nearest_O's_metals": "In at 2.20 Å (5 O), In at 2.28 Å (6 O), In at 2.30 Å (6 O)", "Bader_charge_e": 0.61}]}, "end_over_the_start_eV": {"r²SCAN": 0.5, "HSE06": 0.5, "DD-PBE0": 0.5, "HISS": 0.52, "HSE06, relaxed": 0.49}, "barrier_eV": {"r²SCAN": 0.79, "HSE06": 0.82, "DD-PBE0": 0.83, "HISS": 0.93, "HSE06, relaxed": 0.81}, "barrier's_range_across_methods": {"eV": 0.14, "percent_of_their_mean": 16}, "zero-point_change_eV": -0.13, "rates": {"100 °C": {"prefactor_THz": 2000.0, "log10_of_the_rate_per_second": {"r²SCAN": 4.6, "HSE06": 4.2, "DD-PBE0": 4.1, "HISS": 2.7, "HSE06, relaxed": 4.3}, "range_in_decades": 1.9, "H's_rate_over_D's": 5.4}, "250 °C": {"prefactor_THz": 480.0, "log10_of_the_rate_per_second": {"r²SCAN": 7.0, "HSE06": 6.8, "DD-PBE0": 6.7, "HISS": 5.7, "HSE06, relaxed": 6.8}, "range_in_decades": 1.3, "H's_rate_over_D's": 3.2}, "400 °C": {"prefactor_THz": 240.0, "log10_of_the_rate_per_second": {"r²SCAN": 8.4, "HSE06": 8.2, "DD-PBE0": 8.2, "HISS": 7.4, "HSE06, relaxed": 8.3}, "range_in_decades": 1.0, "H's_rate_over_D's": 2.5}}}, {"hop": "the proton moves to another O", "saddles_on_the_way": 1, "H_moves_Å": [1.79], "film's_change": {"furthest_move": "O by 1.18 Å", "move_over_0.5_Å": "3 O", "bonds_broken": "3 In–O", "bonds_made": "2 In–O"}, "saddle": {"its_unstable_mode_moves_most": "H", "hydrogen": [{"nearest_O_Å": 1.177, "next_O_Å": 1.31, "between_those_O_Å": 2.47, "nearest_O's_metals": "In at 2.16 Å (6 O), In at 2.19 Å (5 O), In at 2.29 Å (6 O)", "Bader_charge_e": 0.6}], "atoms_within_3.5_Å_of_the_moving_H_xyz": "H 0.00 0.00 0.00; O 0.12 -0.93 0.71; O 0.24 1.03 -0.78; In 1.87 0.24 1.29; In 1.22 -2.28 -0.56; In -1.65 0.95 -1.87; O 2.55 -0.54 -0.58; O 0.72 1.77 2.13; In 1.64 0.40 -2.47; In -0.12 3.12 0.51; O -1.98 2.50 -0.21; O 0.91 -1.65 -2.64; O -3.19 0.02 -0.60; In 0.18 -2.07 2.71", "imaginary_wavenumber_cm⁻¹": 991}, "end": {"hydrogen_is": "a hydroxyl", "hydrogen": [{"nearest_O_Å": 0.992, "next_O_Å": 1.79, "between_those_O_Å": 2.76, "nearest_O's_metals": "In at 2.23 Å (6 O), In at 2.32 Å (6 O), In at 2.50 Å (6 O)", "Bader_charge_e": 0.59}]}, "end_over_the_start_eV": {"r²SCAN": 0.7, "HSE06": 0.74, "DD-PBE0": 0.74, "HISS": 0.83, "HSE06, relaxed": 0.73}, "barrier_eV": {"r²SCAN": 1.03, "HSE06": 1.13, "DD-PBE0": 1.13, "HISS": 1.29, "HSE06, relaxed": 1.12}, "barrier's_range_across_methods": {"eV": 0.25, "percent_of_their_mean": 22}, "zero-point_change_eV": -0.14, "rates": {"100 °C": {"prefactor_THz": 1600.0, "log10_of_the_rate_per_second": {"r²SCAN": 1.2, "HSE06": 0.0, "DD-PBE0": 0.0, "HISS": -2.2, "HSE06, relaxed": 0.0}, "range_in_decades": 3.4, "H's_rate_over_D's": 4.7}, "250 °C": {"prefactor_THz": 410.0, "log10_of_the_rate_per_second": {"r²SCAN": 4.6, "HSE06": 3.7, "DD-PBE0": 3.8, "HISS": 2.2, "HSE06, relaxed": 3.8}, "range_in_decades": 2.4, "H's_rate_over_D's": 2.9}, "400 °C": {"prefactor_THz": 210.0, "log10_of_the_rate_per_second": {"r²SCAN": 6.6, "HSE06": 5.9, "DD-PBE0": 5.9, "HISS": 4.7, "HSE06, relaxed": 5.9}, "range_in_decades": 1.9, "H's_rate_over_D's": 2.3}}}]}, {"charge": "−1", "start": {"hydrogen_is": "H on metal", "hydrogen": [{"nearest_O_Å": 2.731, "its_metals": "In at 1.82 Å (5 O), In at 2.03 Å (5 O)", "Bader_charge_e": -0.43}]}, "search": "22 relaxations at neighbouring places, 16 NEBs and 23 saddles", "ionising": "It can give electrons to the conduction band, as it becomes a hydroxyl. In r²SCAN the lowest such way found has its top 1.14 eV over the start. That is only an upper bound, and has no rate, since the band lies well over its true edge at this k-point. That way is lower than any hop that was found at this charge, so in r²SCAN it would probably ionise first.", "hops": [{"hop": "H moves among the metals", "saddles_on_the_way": 4, "at_the_highest": "a rearrangement on the way", "H_moves_Å": [3.54], "film's_change": {"furthest_move": "O by 2.09 Å", "move_over_0.5_Å": "5 O and 2 In", "bonds_broken": "6 In–O", "bonds_made": "8 In–O"}, "saddle": {"its_unstable_mode_moves_most": "In", "hydrogen": [{"nearest_O_Å": 2.51, "its_metals": "In at 1.88 Å (5 O), In at 2.01 Å (5 O)", "Bader_charge_e": -0.42}], "moving_O's_metals": "In at 2.09 Å (6 O), In at 2.15 Å (5 O), In at 2.46 Å (6 O), In at 2.63 Å (6 O)", "atoms_within_3.5_Å_of_the_moving_O_xyz": "O 0.00 0.00 0.00; In -0.08 -2.04 0.43; In -0.92 0.49 -1.87; In 2.27 0.50 0.80; In -1.04 1.22 2.09; O 1.92 -1.47 1.31; O 1.09 1.58 2.14; O -2.83 0.17 -1.10; O -1.89 2.40 0.62; O 2.61 1.56 -0.93; O -1.40 -2.71 -1.20; H 1.04 3.17 0.18; O -1.40 -2.35 1.99; O -0.73 2.53 -2.18; O -0.13 -0.89 -3.30", "imaginary_wavenumber_cm⁻¹": 70}, "end": {"hydrogen_is": "H on metal", "hydrogen": [{"nearest_O_Å": 2.511, "its_metals": "In at 1.90 Å (5 O), In at 1.98 Å (5 O)", "Bader_charge_e": -0.42}]}, "end_over_the_start_eV": {"r²SCAN": 1.51, "HSE06": 1.6, "DD-PBE0": 1.6, "HISS": 1.84, "HSE06, relaxed": 1.58}, "barrier_eV": {"r²SCAN": 1.81, "HSE06": 1.88, "DD-PBE0": 1.88, "HISS": 2.12, "HSE06, relaxed": 1.86}, "barrier's_range_across_methods": {"eV": 0.31, "percent_of_their_mean": 16}, "zero-point_change_eV": -0.03, "rates": {"100 °C": {"prefactor_THz": 150.0, "log10_of_the_rate_per_second": {"r²SCAN": -10.3, "HSE06": -11.3, "DD-PBE0": -11.2, "HISS": -14.5, "HSE06, relaxed": -10.9}, "range_in_decades": 4.3, "H's_rate_over_D's": 1.0}, "250 °C": {"prefactor_THz": 140.0, "log10_of_the_rate_per_second": {"r²SCAN": -3.3, "HSE06": -4.0, "DD-PBE0": -4.0, "HISS": -6.3, "HSE06, relaxed": -3.7}, "range_in_decades": 3.0, "H's_rate_over_D's": 1.0}, "400 °C": {"prefactor_THz": 140.0, "log10_of_the_rate_per_second": {"r²SCAN": 0.6, "HSE06": 0.0, "DD-PBE0": 0.1, "HISS": -1.8, "HSE06, relaxed": 0.2}, "range_in_decades": 2.4, "H's_rate_over_D's": 1.0}}}, {"hop": "H moves among the metals", "saddles_on_the_way": 2, "H_moves_Å": [3.71], "film's_change": {"furthest_move": "O by 2.23 Å", "move_over_0.5_Å": "3 O and 2 In", "bonds_broken": "5 In–O", "bonds_made": "7 In–O"}, "saddle": {"its_unstable_mode_moves_most": "H", "hydrogen": [{"nearest_O_Å": 2.335, "its_metals": "In at 2.01 Å (5 O), In at 2.13 Å (5 O), In at 2.33 Å (4 O)", "Bader_charge_e": -0.46}], "atoms_within_3.5_Å_of_the_moving_H_xyz": "H 0.00 0.00 0.00; In -1.08 -0.79 1.50; In 1.83 -1.04 -0.31; In -1.22 -0.71 -1.85; O 0.77 -1.76 1.33; O -1.27 1.31 1.50; O 2.02 1.02 -0.74; O -0.84 1.30 -2.02; O -2.37 -1.02 -0.22; In 1.23 2.09 1.18; O 0.59 -1.69 -2.02; In -1.67 2.34 -0.40; In 1.16 1.33 -2.72", "imaginary_wavenumber_cm⁻¹": 162}, "end": {"hydrogen_is": "H on metal", "hydrogen": [{"nearest_O_Å": 2.481, "its_metals": "In at 1.87 Å (4 O), In at 1.88 Å (4 O), In at 2.44 Å (5 O)", "Bader_charge_e": -0.46}]}, "end_over_the_start_eV": {"r²SCAN": 1.02, "HSE06": 1.16, "DD-PBE0": 1.16, "HISS": 1.39, "HSE06, relaxed": 1.13}, "barrier_eV": {"r²SCAN": 1.92, "HSE06": 2.09, "DD-PBE0": 2.08, "HISS": 2.53, "HSE06, relaxed": 2.06}, "barrier's_range_across_methods": {"eV": 0.62, "percent_of_their_mean": 29}, "zero-point_change_eV": -0.1, "rates": {"100 °C": {"prefactor_THz": 2200.0, "log10_of_the_rate_per_second": {"HSE06": -12.9, "DD-PBE0": -12.8, "HISS": -18.9, "HSE06, relaxed": -12.5}, "range_in_decades": 6.4, "H's_rate_over_D's": 1.2}, "250 °C": {"prefactor_THz": 1500.0, "log10_of_the_rate_per_second": {"HSE06": -4.9, "DD-PBE0": -4.9, "HISS": -9.2, "HSE06, relaxed": -4.7}, "range_in_decades": 4.6, "H's_rate_over_D's": 1.1}, "400 °C": {"prefactor_THz": 1300.0, "log10_of_the_rate_per_second": {"HSE06": -0.5, "DD-PBE0": -0.5, "HISS": -3.9, "HSE06, relaxed": -0.3}, "range_in_decades": 3.6, "H's_rate_over_D's": 1.1}}, "notes": ["At the saddle, in r²SCAN, the highest filled level lies over the conduction edge or within 0.3 eV of it, so in a larger cell the band may take its electrons.", "Its prefactor is unusually large, as the modes are much softer at the saddle. The harmonic rate may be too high, or another of its saddles may limit it."]}]}], "note_on_the_runs": "A run of rough relaxations has up to four, with the time of all and the steps of the longest.", "run_times": ["rough r²SCAN relaxations of a search, in our DFT code, 10 runs (181 atoms): 116 to 752 s each on 8 vCPUs (AMD EPYC, Intel Xeon).", "rough r²SCAN bands, with their saddles and descents, in our DFT code, 37 runs (181 atoms): 173 to 3,058 s each on 8 vCPUs (AMD EPYC, Intel Xeon).", "r²SCAN saddle search and single point, in our DFT code, 6 runs (181 atoms): 341 to 403 s each on 8 vCPUs (AMD EPYC, Intel Xeon).", "single points in HSE06, DD-PBE0, HISS, with the search for lower states, in our DFT code, 8 runs (181 atoms): 39 to 134 s each on one H200.", "HSE06 saddle search and single point, in our DFT code, 4 runs (181 atoms): 37 to 72 s each on one H200.", "r²SCAN relaxation and single point, in our DFT code, 5 runs (181 atoms): 248 to 386 s each on 8 vCPUs (AMD EPYC, Intel Xeon).", "HSE06 relaxation and single point, in our DFT code, 4 runs (181 atoms): 22 to 25 s each on one H200.", "the whole cell's rough r²SCAN force constants, by finite differences, in our DFT code, 6 runs (181 atoms): 238 to 280 s each on one H200.", "single points in HSE06, DD-PBE0, HISS, with the search for lower states, in our DFT code, 2 runs (181 atoms): 48 to 64 s each on one H100.", "HSE06 saddle search and single point, in our DFT code (181 atoms): 39 s on one H100.", "HSE06 relaxation and single point, in our DFT code (181 atoms): 22 s on one H100.", "the whole cell's rough r²SCAN force constants, by finite differences, in our DFT code, 3 runs (181 atoms): 218 to 277 s each on one H100.", "single points in r²SCAN, HSE06, DD-PBE0, HISS, with the search for lower states, in our DFT code, 3 runs (181 atoms): 50 to 74 s each on one H100."]}